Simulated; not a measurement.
{"formula": "Ni6O7", "space_group": "P-1", "property": "electric field gradients and quadrupole couplings", "method": {"name": "r²SCAN+U (U = 2.4 eV on Ni)", "program": "our DFT code", "known_error": "In our tests on 74 crystals, none a known magnet or with a U, 83 quadrupole couplings lay typically 10% from the measured ones, but small ones can be far off, and in four salts with nearly degenerate d orbitals Fe's Mössbauer splittings were mostly 1.6 to 3 times too large."}, "notes": ["The gradients are for atoms at rest. Vzz is the tensor's principal value of largest size. A coupling is the size of eQVzz/h, for the isotope's tabulated quadrupole moment Q (Stone, IAEA, INDC(NDS)-0833, 2021). A site's number counts its element's sites in the structure's order.", "The gradients are those of the magnetic state, whose order, uneven filling of the orbitals or slight distortion can give a site a gradient or an asymmetry that the structure's symmetry forbids. Where it makes a site's atoms differ, the largest is given. An NQR line leaves out the hyperfine field of that order, which would split it.", "The remaining notes are on the crystal's structure and ground state.", "In our tests on oxides of divalent Mn or Ni, the gap in r²SCAN with a U was mostly too narrow, by up to 1.8 eV.", "r²SCAN+U can choose the wrong magnetic order, or give one to a crystal that really has none."], "caution": "Some of these results are doubtful; see the notes after them.", "values": {"sites": {"Ni1": {"Vzz_1e21_V_per_m2": -4.99, "asymmetry": 0.11, "isotope": "61Ni", "quadrupole_coupling_size_MHz": 19.5, "highest_NQR_line_MHz": 9.79}, "Ni2": {"Vzz_1e21_V_per_m2": 3.17, "asymmetry": 0.1, "isotope": "61Ni", "quadrupole_coupling_size_MHz": 12.4, "highest_NQR_line_MHz": 6.22}, "Ni3": {"Vzz_1e21_V_per_m2": -1.42, "asymmetry": 0.51, "isotope": "61Ni", "quadrupole_coupling_size_MHz": 5.55, "highest_NQR_line_MHz": 2.89}, "Ni4": {"Vzz_1e21_V_per_m2": -0.82, "asymmetry": 0.67, "isotope": "61Ni", "quadrupole_coupling_size_MHz": 3.21, "highest_NQR_line_MHz": 1.72}, "Ni5": {"Vzz_1e21_V_per_m2": -2.01, "asymmetry": 0.45, "isotope": "61Ni", "quadrupole_coupling_size_MHz": 7.89, "highest_NQR_line_MHz": 4.07}, "Ni6": {"Vzz_1e21_V_per_m2": 1.29, "asymmetry": 0.39, "isotope": "61Ni", "quadrupole_coupling_size_MHz": 5.05, "highest_NQR_line_MHz": 2.59}, "Ni7": {"Vzz_1e21_V_per_m2": -5.95, "asymmetry": 0.22, "isotope": "61Ni", "quadrupole_coupling_size_MHz": 23.3, "highest_NQR_line_MHz": 11.7}, "O1": {"Vzz_1e21_V_per_m2": -7.73, "asymmetry": 0.05, "Vzz_axis": "towards a neighbouring Ni", "isotope": "17O", "quadrupole_coupling_size_MHz": 4.78, "highest_NQR_line_MHz": 1.43}, "O2": {"Vzz_1e21_V_per_m2": 3.95, "asymmetry": 0.11, "Vzz_axis": "towards a neighbouring Ni", "isotope": "17O", "quadrupole_coupling_size_MHz": 2.44, "highest_NQR_line_MHz": 0.731}, "O3": {"Vzz_1e21_V_per_m2": 4.19, "asymmetry": 0.36, "Vzz_axis": "towards a neighbouring Ni", "isotope": "17O", "quadrupole_coupling_size_MHz": 2.6, "highest_NQR_line_MHz": 0.76}, "O4": {"Vzz_1e21_V_per_m2": 3.71, "asymmetry": 0.27, "Vzz_axis": "towards a neighbouring Ni", "isotope": "17O", "quadrupole_coupling_size_MHz": 2.3, "highest_NQR_line_MHz": 0.68}, "O5": {"Vzz_1e21_V_per_m2": 6.52, "asymmetry": 0.76, "Vzz_axis": "towards a neighbouring Ni", "isotope": "17O", "quadrupole_coupling_size_MHz": 4.04, "highest_NQR_line_MHz": 1.11}, "O6": {"Vzz_1e21_V_per_m2": 3.94, "asymmetry": 0.13, "Vzz_axis": "towards a neighbouring Ni", "isotope": "17O", "quadrupole_coupling_size_MHz": 2.44, "highest_NQR_line_MHz": 0.729}, "O7": {"Vzz_1e21_V_per_m2": 4.76, "asymmetry": 0.29, "Vzz_axis": "towards a neighbouring Ni", "isotope": "17O", "quadrupole_coupling_size_MHz": 2.95, "highest_NQR_line_MHz": 0.87}}}, "structure": {"cell": {"a": 5.039, "b": 5.809, "c": 8.915, "alpha": 89.83, "beta": 83.59, "gamma": 73.02}, "sites": [["Ni", "1a", 0, 0, 0], ["Ni", "1c", 0, 0.5, 0], ["Ni", "2i", 0.1459, 0.2124, 0.7163], ["Ni", "2i", 0.2741, 0.9315, 0.4316], ["Ni", "2i", 0.2881, 0.4283, 0.4279], ["Ni", "2i", 0.4237, 0.1469, 0.1472], ["Ni", "2i", 0.4385, 0.6368, 0.1434], ["O", "2i", 0.0062, 0.2302, 0.5112], ["O", "2i", 0.1693, 0.4804, 0.2106], ["O", "2i", 0.1674, 0.9333, 0.1993], ["O", "2i", 0.2924, 0.1839, 0.9273], ["O", "2i", 0.3, 0.6673, 0.9326], ["O", "2i", 0.4573, 0.3624, 0.6301], ["O", "2i", 0.4665, 0.9065, 0.638]], "relaxed_in": "r²SCAN+U (U = 2.4 eV on Ni)", "starting_structure": "a calculated one from the Materials Project"}, "ground_state": {"method": "r²SCAN+U", "program": "our DFT code", "energy_above_hull_meV_per_atom": 56, "magnetic_order": "antiferromagnetic"}, "notes_on_the_results": {"notes": ["By Löwdin's projections, O1's p orbital along the axis of Vzz holds 1.84 electrons, and the two across it 1.66 each on average; O5's p orbital along the axis of Vzz holds 1.62 electrons, and the two across it 1.78 each on average; O7's p orbital along the axis of Vzz holds 1.61 electrons, and the two across it 1.76 each on average. These counts move charge from anions to cations, so they compare only between sites with like neighbours, and to about 0.03 electron. In our tests an imbalance of under 0.2 electron followed the gradient poorly.", "The gradient at Ni1, Ni2, Ni3, Ni4, Ni5, Ni6 and Ni7 is less sure than the known error says. In our repeats of gradients over 0.3 × 10²¹ V/m² that passed our other checks, our DFT code's and VASP's sizes differed by over a quarter at 17 of 48 sites of Ni and 12 of 44 of Ir, against 4% of all others.", "The remaining notes are on the crystal's structure and ground state.", "Against the structure on which the magnetic orders were first compared, the lowest one's relaxation strains the crystal by up to 2.0% and shifts atoms by up to 0.10 Å.", "The electrons with a U may settle in several states, and this is the lowest that a search found in this cell."]}, "run_times": {"this_property": ["Our DFT code, r²SCAN+U single point with electric field gradients (52 atoms, 224 k-points, spin-polarised): 14 min on 32 vCPUs (AMD EPYC).", "Our DFT code, r²SCAN+U single point (52 atoms, 224 k-points, spin-polarised): 16 min on 32 vCPUs (AMD EPYC).", "Together these used 16 vCPU-hours."]}}